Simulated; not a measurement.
{"formula": "IrO2", "space_group": "P4_2/mnm", "property": "magnetic ground state among collinear orders", "method": {"name": "r²SCAN", "program": "dft", "known_error": "On oxides and halides that come out as metals without a U in our tests, it told rightly whether a magnet has a net moment or is an antiferromagnet in 25 of 44, and gave moments to 32 of 38 that have no magnetic order."}, "notes": ["The values leave out spin–orbit coupling."], "structure": {"cell": {"a": 4.487, "c": 3.162}, "sites": [["Ir", "2a", 0, 0, 0], ["O", "4f", 0.3086, 0.3086, 0]], "relaxed_in": "r²SCAN", "starting_structure": "a measured one from the Crystallography Open Database"}, "values": {"magnetic_order": "none", "kind_of_order_is_decided_in_this_method": true, "net_moment_μB_per_formula_unit": 0.0}, "measured": ["Measurements find no magnetic order, at 2 K, from the magnetic susceptibility (quoted by Ming et al., arXiv:2605.07602, 2026)."], "ground_state": {"method": "r²SCAN", "program": "dft", "energy_above_hull_meV_per_atom": 0}, "notes_on_the_results": {"notes": ["No lower state came from starting with parallel or opposed spins."]}}